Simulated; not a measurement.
{"material": "Pm-3n V₃Sn(110) on P6₃/mmc Cr₂AlC(0001)", "family": "joints between two conductors", "design": {"substrate": "Cr2AlC", "film": "V3Sn", "fit": 1}, "method": "One abrupt interface between two stoichiometric slabs in vacuum, at 0 K, with the film strained to the substrate. Indices are on the axes of each space group's standard setting. Each crystal was relaxed beforehand in r²SCAN+rVV10 in VASP. The learned potential PET-MAD ranked its faces and endings, and with D3 chose the arrangement, and but for magnetic metals and some other magnets set the film's thinning and inner displacements and each slab's far face, which DFT holds as they are. r²SCAN+rVV10 in our DFT code (PAW, 480 eV, dipole correction) relaxed up to 6 Å on each side of the interface, and the same atoms of each slab alone, for up to three pairs of endings. The values are those of the pair with the highest work of separation less the cost of its two cuts, which is the potential's less what the bare slabs gain in DFT.", "check_against_measurements": {"summary": "The works were compared with published values for 30 pairs. The 6 pairs of solid elements, whose values rest on estimated surface energies, were 0.27 J/m² off (root mean square), but the 24 of a metal on a carbide, nitride or boride, mostly measured as liquid drops and then raised by 28% (the median by which the solid metals' calculated surface energies exceed their liquids' measured surface tensions), were 1.3 J/m² too high on average, and their differences hardly beat predicting none (1.15 against 1.26 J/m²). The work functions of 41 faces, nearly all of elements, were 0.31 eV off, and 0.11 eV too low on average. Works between other compounds, and the distance, are unchecked. About a fifth of the library was added after this comparison: most of its magnets, ordered alloys and semimetals, every crystal of over 24 atoms, and those with Pr, Nd or a noble gas.", "properties": {"work of separation": {"bar": "missed, with an error in a change of 1.18 J/m², against a bar of 0.45 and 1.44 for predicting no change", "least_change_taken_as_resolved": "1.45 J/m²"}, "contact potential": {"bar": "missed, with an error in a change of 0.41 eV, against a bar of 0.30 and 0.82 for predicting no change", "least_change_taken_as_resolved": "0.45 eV"}}}, "warnings": ["Cr₂AlC is taken to have no magnetic order, and so has no spin here, whether or not r²SCAN would give it a moment.", "Nothing tests how far the two crystals would react in time, or whether this interface could be grown. Other faces, endings or oxygen contents can give very different values."], "substrate": {"formula": "Cr2AlC", "space_group": "P6_3/mmc", "lattice_lengths_A": [2.824, 2.824, 12.603], "face": "(0001)", "cells_in_the_ending": 1, "outer_planes_before_relaxing": "Cr, C at 1.1 Å, Cr at 2.1 Å", "on_the_relaxed_bare_face": "each element's outermost atom lies at a depth of 0.0 Å for Cr, 1.0 Å for C and 4.2 Å for Al", "bare_work_function_eV": 4.72}, "film": {"formula": "V3Sn", "space_group": "Pm-3n", "lattice_lengths_A": [4.928, 4.928, 4.928], "face": "(110)", "cells_in_the_ending": 1, "outer_planes_before_relaxing": "V₂, V₂ at 0.9 Å, V₂ at 1.7 Å, Sn₂ at 2.6 Å", "on_the_relaxed_bare_face": "each element's outermost atom lies at a depth of 0.0 Å for V and 2.6 Å for Sn", "note": "The lattice lengths are the unstrained crystal's, and the bare levels the strained film's.", "bare_work_function_eV": 3.82}, "fit": "2 cells of V₃Sn(110) on 10 of Cr₂AlC(0001), with [001] along [1-100], in 69.1 Å² and 144 atoms; the film is strained by +1.3% and −0.7% in the plane and −0.3% along its normal", "values": {"work_of_separation_J_per_m2": 5.23, "shortest_distance_across_A": 2.12, "contact_potential_eV": -0.9}, "standard_errors": {}, "definitions": {"work_of_separation_J_per_m2": "The energy to part the interface into two relaxed slabs, with the film still strained.", "shortest_distance_across_A": "The shortest distance between an atom of the substrate and one of the film.", "contact_potential_eV": "The film's work function less the substrate's, on the bare faces that join."}, "search": ["the learned potential PET-MAD, with D3's dispersion, relaxed 48 placings of 6 pairs of endings, and has a work of separation of 5.74 J/m² for this one", "Cr₂AlC ends, before relaxing and in one cell of its face, in Cr, C at 1.1 Å, Cr at 2.1 Å", "V₃Sn ends, before relaxing and in one cell of its face, in V₂, V₂ at 0.9 Å, V₂ at 1.7 Å, Sn₂ at 2.6 Å"], "other_endings": ["in the same DFT with V₃Sn ending in Sn, V₂ at 0.9 Å, V₂ at 1.7 Å, V₂ at 2.6 Å (the cut goes through a plane of Sn₂, and leaves it partly filled, with Sn), which ranks 0.48 J/m² behind: contact potential −0.02 eV and work of separation 4.82 J/m², with a bare work function of 4.69 eV for V₃Sn and V–Cr nearest across (its joined cell's furthest atom, of V, moved 1.92 Å; less sure, for a rearranged joined cell)", "in the same DFT with Cr₂AlC ending in Al, Cr at 2.1 Å, which ranks 0.91 J/m² behind: contact potential −0.67 eV and work of separation 4.29 J/m², with a bare work function of 4.49 eV for Cr₂AlC and V–Al nearest across (its joined cell's furthest atom, of Al, moved 1.70 Å; less sure, for a rearranged joined cell)"], "bonding": "shortest distance across 2.12 Å (V–Cr, the film's atom first); contacts within 1.17 times their covalent radii and 0.7 Å of both atoms' shortest: V–Cr 39.1 per nm² at 2.12–3.17 Å, V–C 2.9 per nm² at 2.33–2.39 Å", "structure": {"cell_A": [[0.0, 4.892, 0.0], [-14.121, 0.0, 0.0], [0.0, 0.0, 38.4]], "symbols": "Al Cr C Cr Al Cr C Cr Al Cr C Cr Al Cr C Cr Al Cr C Cr Al Cr C Cr Al Cr C Cr Al Cr C Cr Al Cr C Cr Al Cr C Cr Al Cr C Cr Al Cr C Cr Al Cr C Cr Al Cr C Cr Al Cr C Cr Al Cr C Cr Al Cr C Cr Al Cr C Cr Al Cr C Cr Al Cr C Cr Sn Sn V V V V V V Sn Sn V V V V V V Sn Sn V V V V V V Sn Sn V V V V V V Sn Sn V V V V V V Sn Sn V V V V V V Sn Sn V V V V V V Sn Sn V V V V V V", "substrate_atoms": 80, "positions_from_the_learned_potential_A": [[-11.3, 1.64, 6.65], [-9.88, 0.82, 8.83], [-11.3, 0.0, 9.88], [-11.3, 1.63, 10.96], [-9.92, 0.82, 13.07], [-11.37, 1.64, 15.3], [-11.22, 4.86, 16.27], [-9.75, 0.78, 17.3], [-12.71, 4.08, 6.65], [-11.3, 3.26, 8.83], [-12.71, 2.45, 9.88], [-12.71, 4.08, 10.96], [-11.33, 3.25, 13.12], [-12.79, 4.03, 15.48], [-12.73, 2.48, 16.71], [-10.98, 3.25, 17.35], [-8.48, 1.64, 6.65], [-7.06, 0.82, 8.83], [-8.47, 0.0, 9.88], [-8.47, 1.63, 10.96], [-7.08, 0.82, 12.99], [-8.45, 1.63, 15.08], [-8.42, 4.86, 16.16], [-6.93, 0.87, 17.09], [-9.89, 4.08, 6.65], [-8.47, 3.26, 8.83], [-9.88, 2.45, 9.88], [-9.88, 4.08, 10.96], [-8.5, 3.26, 13.01], [-9.85, 4.06, 15.13], [-9.77, 2.4, 16.17], [-8.41, 3.24, 17.42], [-5.65, 1.64, 6.65], [-4.24, 0.82, 8.83], [-5.65, 0.0, 9.88], [-5.65, 1.63, 10.96], [-4.22, 0.83, 12.99], [-5.64, 1.67, 14.98], [-5.61, 0.03, 16.01], [-4.3, 0.84, 17.27], [-7.07, 4.08, 6.65], [-5.65, 3.26, 8.83], [-7.06, 2.45, 9.88], [-7.06, 4.08, 10.96], [-5.66, 3.27, 12.97], [-7.09, 4.09, 15.02], [-7.07, 2.51, 16.1], [-5.67, 3.35, 17.11], [-2.83, 1.64, 6.65], [-1.41, 0.82, 8.83], [-2.82, 0.0, 9.88], [-2.82, 1.63, 10.96], [-1.37, 0.8, 13.09], [-2.85, 1.62, 15.06], [-2.92, 4.84, 16.09], [-1.77, 0.83, 17.31], [-4.24, 4.08, 6.65], [-2.82, 3.26, 8.83], [-4.24, 2.45, 9.88], [-4.24, 4.08, 10.96], [-2.78, 3.27, 13.03], [-4.24, 4.07, 14.99], [-4.29, 2.43, 16.09], [-3.0, 3.25, 17.26], [-0.0, 1.64, 6.65], [-12.71, 0.82, 8.83], [-0.0, 0.0, 9.88], [-14.12, 1.63, 10.96], [-12.72, 0.8, 13.16], [-14.04, 1.6, 15.47], [-0.02, 0.05, 16.66], [-12.38, 0.75, 17.67], [-1.42, 4.08, 6.65], [-0.0, 3.26, 8.83], [-1.41, 2.45, 9.88], [-1.41, 4.08, 10.96], [-14.1, 3.24, 13.15], [-1.34, 4.09, 15.25], [-1.51, 2.43, 16.23], [-0.4, 3.24, 17.64], [-8.28, 2.92, 31.75], [-4.77, 0.48, 31.75], [-2.09, 0.47, 30.81], [-3.89, 2.93, 30.81], [-6.53, 4.15, 29.93], [-6.52, 1.7, 29.92], [-3.8, 0.48, 29.17], [-2.19, 2.93, 29.16], [-4.76, 2.93, 28.23], [-8.29, 0.48, 28.22], [-5.66, 0.48, 27.4], [-7.39, 2.92, 27.4], [-3.0, 4.15, 26.53], [-3.0, 1.7, 26.52], [-7.38, 0.48, 25.66], [-5.66, 2.92, 25.65], [-8.29, 2.93, 24.79], [-4.76, 0.48, 24.79], [-2.15, 0.48, 23.94], [-3.85, 2.92, 23.93], [-6.49, 4.11, 23.06], [-6.51, 1.72, 23.08], [-3.87, 0.45, 22.18], [-2.09, 2.92, 22.21], [-4.69, 2.88, 21.33], [-8.32, 0.47, 21.45], [-5.67, 0.35, 20.3], [-7.43, 2.9, 20.37], [-2.89, 4.17, 19.47], [-2.77, 1.8, 19.48], [-7.81, 0.47, 18.94], [-5.49, 2.13, 18.91], [-1.22, 2.92, 31.75], [-11.83, 0.48, 31.75], [-9.15, 0.47, 30.81], [-10.95, 2.93, 30.81], [-13.59, 4.15, 29.93], [-13.59, 1.7, 29.92], [-10.86, 0.48, 29.17], [-9.25, 2.93, 29.16], [-11.82, 2.93, 28.23], [-1.23, 0.48, 28.22], [-12.72, 0.48, 27.4], [-0.33, 2.92, 27.4], [-10.06, 4.15, 26.53], [-10.06, 1.7, 26.52], [-0.32, 0.48, 25.66], [-12.72, 2.92, 25.65], [-1.23, 2.93, 24.79], [-11.82, 0.48, 24.79], [-9.2, 0.48, 23.99], [-10.89, 2.92, 24.0], [-13.59, 4.15, 23.14], [-13.59, 1.71, 23.12], [-10.93, 0.51, 22.25], [-9.15, 2.92, 22.19], [-11.81, 2.95, 21.46], [-1.21, 0.46, 21.41], [-12.65, 0.5, 20.43], [-0.32, 2.9, 20.46], [-10.2, 4.26, 19.56], [-10.14, 1.78, 19.57], [-0.27, 0.52, 18.92], [-12.61, 2.95, 18.93]], "relaxed_positions_A": [[-11.3, 1.64, 6.65], [-9.88, 0.82, 8.83], [-11.3, 0.0, 9.88], [-11.3, 1.63, 10.96], [-9.94, 0.83, 13.05], [-11.38, 1.63, 15.27], [-11.23, 4.86, 16.23], [-9.76, 0.77, 17.22], [-12.71, 4.08, 6.65], [-11.3, 3.26, 8.83], [-12.71, 2.45, 9.88], [-12.71, 4.08, 10.96], [-11.35, 3.24, 13.09], [-12.79, 4.04, 15.43], [-12.72, 2.49, 16.67], [-11.02, 3.26, 17.31], [-8.48, 1.64, 6.65], [-7.06, 0.82, 8.83], [-8.47, 0.0, 9.88], [-8.47, 1.63, 10.96], [-7.08, 0.82, 12.98], [-8.45, 1.64, 15.05], [-8.42, 4.87, 16.13], [-6.94, 0.88, 17.1], [-9.89, 4.08, 6.65], [-8.47, 3.26, 8.83], [-9.88, 2.45, 9.88], [-9.88, 4.08, 10.96], [-8.49, 3.27, 13.01], [-9.87, 4.06, 15.09], [-9.8, 2.41, 16.14], [-8.45, 3.26, 17.32], [-5.65, 1.64, 6.65], [-4.24, 0.82, 8.83], [-5.65, 0.0, 9.88], [-5.65, 1.63, 10.96], [-4.22, 0.83, 12.98], [-5.65, 1.67, 14.98], [-5.62, 0.03, 16.02], [-4.26, 0.83, 17.18], [-7.07, 4.08, 6.65], [-5.65, 3.26, 8.83], [-7.06, 2.45, 9.88], [-7.06, 4.08, 10.96], [-5.66, 3.27, 12.97], [-7.07, 4.1, 15.02], [-7.06, 2.51, 16.1], [-5.66, 3.31, 17.13], [-2.83, 1.64, 6.65], [-1.41, 0.82, 8.83], [-2.82, 0.0, 9.88], [-2.82, 1.63, 10.96], [-1.34, 0.8, 13.07], [-2.83, 1.62, 15.04], [-2.89, 4.85, 16.05], [-1.71, 0.82, 17.26], [-4.24, 4.08, 6.65], [-2.82, 3.26, 8.83], [-4.24, 2.45, 9.88], [-4.24, 4.08, 10.96], [-2.76, 3.28, 13.02], [-4.26, 4.08, 14.99], [-4.28, 2.45, 16.06], [-2.97, 3.26, 17.2], [-0.0, 1.64, 6.65], [-12.71, 0.82, 8.83], [-0.0, 0.0, 9.88], [-14.12, 1.63, 10.96], [-12.73, 0.79, 13.13], [-14.04, 1.61, 15.42], [-0.01, 0.06, 16.62], [-12.43, 0.74, 17.61], [-1.42, 4.08, 6.65], [-0.0, 3.26, 8.83], [-1.41, 2.45, 9.88], [-1.41, 4.08, 10.96], [-14.09, 3.23, 13.12], [-1.33, 4.07, 15.22], [-1.5, 2.43, 16.2], [-0.32, 3.24, 17.56], [-8.28, 2.95, 31.78], [-4.77, 0.51, 31.78], [-2.09, 0.5, 30.84], [-3.89, 2.95, 30.84], [-6.53, 4.18, 29.96], [-6.52, 1.73, 29.96], [-3.8, 0.51, 29.2], [-2.18, 2.96, 29.2], [-4.76, 2.95, 28.26], [-8.29, 0.51, 28.26], [-5.66, 0.51, 27.44], [-7.38, 2.95, 27.44], [-2.99, 4.18, 26.56], [-2.99, 1.73, 26.56], [-7.38, 0.51, 25.69], [-5.65, 2.95, 25.69], [-8.28, 2.95, 24.83], [-4.76, 0.51, 24.82], [-2.15, 0.51, 23.97], [-3.85, 2.95, 23.94], [-6.46, 4.15, 23.05], [-6.55, 1.68, 23.1], [-3.9, 0.38, 22.2], [-2.09, 2.99, 22.24], [-4.69, 2.81, 21.35], [-8.35, 0.45, 21.45], [-5.79, 0.2, 20.33], [-7.41, 2.87, 20.27], [-2.98, 4.26, 19.47], [-2.71, 1.87, 19.46], [-7.88, 0.36, 18.92], [-5.36, 2.07, 18.92], [-1.22, 2.95, 31.78], [-11.83, 0.51, 31.78], [-9.15, 0.5, 30.84], [-10.95, 2.95, 30.84], [-13.59, 4.18, 29.96], [-13.58, 1.73, 29.96], [-10.86, 0.51, 29.2], [-9.25, 2.96, 29.2], [-11.82, 2.95, 28.26], [-1.23, 0.51, 28.26], [-12.72, 0.51, 27.44], [-0.32, 2.95, 27.44], [-10.05, 4.18, 26.56], [-10.05, 1.73, 26.56], [-0.32, 0.51, 25.69], [-12.71, 2.95, 25.69], [-1.22, 2.95, 24.83], [-11.82, 0.51, 24.82], [-9.19, 0.51, 24.0], [-10.89, 2.96, 24.01], [-13.61, 4.21, 23.16], [-13.57, 1.75, 23.14], [-10.95, 0.59, 22.25], [-9.16, 2.9, 22.19], [-11.82, 3.03, 21.47], [-1.24, 0.53, 21.42], [-12.66, 0.58, 20.45], [-0.33, 2.98, 20.43], [-10.25, 4.31, 19.53], [-10.12, 1.82, 19.59], [-0.29, 0.6, 18.93], [-12.6, 3.03, 18.93]], "largest_force_eV_per_A": 0.1}, "run_times": ["structure search with the learned potential PET-MAD and D3 (144 atoms): 298 s on 16 vCPUs (AMD EPYC).", "r²SCAN+rVV10 relaxation of a slab in our DFT code, 7 runs (64 to 144 atoms): 33 to 1,348 s each on 16 vCPUs (AMD EPYC, Intel Xeon).", "r²SCAN+rVV10 single point of a slab in our DFT code, 7 runs (64 to 144 atoms): 18 to 640 s each on 16 vCPUs (AMD EPYC, Intel Xeon)."]}